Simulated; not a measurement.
{"formula": "Y8CoIn3", "space_group": "P6_3mc", "property": "magnetic ground state among collinear orders", "method": {"name": "r²SCAN", "program": "dft", "known_error": "On metals of V to Ni other than oxides and halides in our tests, it told rightly whether a magnet has a net moment or is an antiferromagnet in 82 of 96, made strong magnets' net moments 14% too large on average, and gave moments to 13 of 22 that have no magnetic order. Its competing phases and elements may have used one too. Put on one zero, their energies agreed within 0.13 meV per atom in nine of ten, but about one magnetic run in fifty ended in another state."}, "notes": ["The moments are spins alone, and a site's is that within a sphere whose radius is about 0.4 of its atom's shortest bond.", "A label such as Y2 counts that element's sites, in the structure's order.", "r²SCAN can give a metal moments that are too large, or that the real one lacks, and can choose the wrong order."], "caution": "Some of these results are doubtful; see the notes after them.", "values": {"magnetic_order": "antiferromagnetic", "kind_of_order_is_decided_in_this_method": true, "net_moment_μB_per_formula_unit": 0.0, "site_moments_μB": {"Y2": [0.07, -0.07], "Y3": [0.07, -0.07], "Y4": [0.07, -0.07], "Co": [1.17, -1.17]}, "list_of_orders": [{"order": "the ground state's order (spins opposed in half of the Co–Co pairs at 6.96 Å)", "energy_meV_per_magnetic_atom": -4.8}, {"order": "spins opposed in all of the Co–Co pairs at 6.96 Å", "energy_meV_per_magnetic_atom": -3.5}, {"order": "spins opposed in 2/3 of the Co–Co pairs at 6.96 Å", "energy_meV_per_magnetic_atom": -1.0}, {"order": "parallel spins on Co", "energy_meV_per_magnetic_atom": 0}]}, "structure": {"cell": {"a": 10.382, "c": 7.076}, "sites": [["Y", "2a", 0, 0, 0], ["Y", "2b", "1/3", "2/3", 0.0982], ["Y", "6c", 0.177, 0.823, 0.7787], ["Y", "6c", 0.4647, 0.5353, 0.4868], ["Co", "2b", "1/3", "2/3", 0.7117], ["In", "6c", 0.1636, 0.8364, 0.2383]], "relaxed_in": "r²SCAN", "starting_structure": "a calculated one from the Materials Project"}, "ground_state": {"method": "r²SCAN", "program": "dft", "energy_above_hull_meV_per_atom": 0}, "notes_on_the_results": {"notes": ["By their coarse meshes of k-points, the list's energies can be several meV off.", "Spins are opposed in half of the Co–Co pairs at 6.96 Å and in all at 7.08 Å. The spins form (001) layers 3.5 Å apart, two up and two down.", "This is the lowest state found from six collinear starts. The list's distances and energies, per Co, are from rougher runs with fewer k-points, on the structure relaxed from parallel spins. With the full k-points, and relaxed only where that promised a gain, this state lies 5.5 meV per Co below the state whose large Co spins are parallel. Relaxing this order promised next to no gain, so its structure is the one to which the parallel start relaxed. The list leaves out further states, from +2.4 up."]}}